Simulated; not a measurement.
{"material": "amorphous Al₅₈Si₄₂ oxynitride with 37% N", "family": "silicate glasses and oxynitrides", "design": {"base": "Al", "second": "Si", "second_percent": 42, "third": null, "third_percent": 0, "fourth": null, "fourth_percent": 0, "nitrogen": 37}, "nominal_atomic_percent": {"Al": 23.74, "N": 21.85, "O": 37.21, "Si": 17.19}, "method": "One cell of this glass, which learned potentials quenched from the melt and DFT then relaxed. One cell's values scatter about the glass's. Springs kept the hot anions from pairing. So fast a quench leaves more disorder than a real glass has, and the composition may really crystallise or unmix. VASP then calculated the cells in r²SCAN+rVV10 at one k-point, without spin. A cell counts as relaxed if no force is over 0.15 eV/Å. A learned potential proposes how the ions follow a strain or a field, and directions in which it slides are pinned. That can leave one cell's modulus a fifth too high. The moduli are Voigt's averages, an upper bound. Neighbours are counted within 1.32 times the cation's usual distance to its three nearest anions, and their means are over the cations. The mean bond length averages each kind of bond's median. The formation energy is from the elements' crystals and molecules, whose runs had their own cutoff and k-meshes, with no correction. The electrons' responses are plain r²SCAN's. The spectrum is of independent electrons on a finer mesh, with the empty bands raised by HSE06's shift. Tauc's line is fitted where α is 30,000 to 200,000 per cm, and no gap is given where it ends well below the cells' lowest transitions. The index is at 633 nm, from ε∞ in a finite field, with that spectrum's dispersion.", "check_against_measurements": {"summary": "Against measurements on dense films and bulk glasses of oxides and oxynitrides, this method's mean error, and its root-mean-square error in a change, were: density 1% low and 5% (45 cases); Young's modulus 18% low and 21% (29 cases); index 1% high and 3% (34 cases); dielectric constant κ 3% low and 37% (76 cases); Tauc gap 13% low and 23% (31 cases, and 1 with no value). Over amorphous materials of all sorts, they were 1% high and 2% for 50 bond lengths, and 1% high and 13% for 53 coordination numbers. No formation energy or thermal conductivity was compared.", "properties": {"density": {"bar": "met", "least_change_taken_as_resolved": "12%"}, "Young's modulus": {"bar": "missed, with an error in a change of 21% (23% among films), against a bar of 11% and 64% for predicting no change", "least_change_taken_as_resolved": "26%"}, "refractive index": {"bar": "missed, with an error in a change of 4.1% among films, against a bar of 3.5% and 19% for predicting no change", "least_change_taken_as_resolved": "7%"}, "dielectric constant κ": {"bar": "missed, with an error in a change of 37% (45% among films), against a bar of 15% and 90% for predicting no change", "least_change_taken_as_resolved": "45%"}, "Tauc gap": {"bar": "missed, with an error in a change of 23%, against a bar of 9% and 39% for predicting no change", "least_change_taken_as_resolved": "26%"}, "mean bond length": {"bar": "missed, with an error in a change of 2.7% among films, against a bar of 2% and 22% for predicting no change", "least_change_taken_as_resolved": "4%"}, "mean coordination number": {"bar": "missed, with an error in a change of 13% (15% among films), against a bar of 10% and 69% for predicting no change", "least_change_taken_as_resolved": "17%"}}}, "atoms_in_the_cell": {"Al": 24, "N": 22, "O": 37, "Si": 17}, "density_g_per_cm3": 3.031, "youngs_modulus_gpa": 150.12, "mean_coordination": 4.22, "mean_bond_length_angstrom": 1.782, "formation_energy_ev_per_atom": -2.36, "static_dielectric_constant": 8.451, "refractive_index": 1.799, "tauc_gap_ev": 5.232, "bulk_modulus_gpa": 99.543, "shear_modulus_gpa": 60.113, "electronic_dielectric_constant": 3.168, "hse06_gap_between_levels_at_gamma_ev": 4.21, "failures": [], "structure_from_the_learned_potential": {"cubic_cell_side_angstrom": 10.377, "positions_angstrom": {"Al": [[8.741, 8.52, 6.569], [0.374, 5.925, 5.398], [7.598, 2.522, 2.845], [5.669, 3.458, 7.106], [7.798, 5.885, 2.746], [2.449, 3.499, 4.354], [3.316, 5.519, 6.742], [4.101, 8.009, 8.775], [0.624, 5.587, 2.208], [1.616, 1.107, 3.22], [5.593, 0.964, 1.26], [10.34, 2.652, 8.182], [5.716, 7.232, 0.357], [0.675, 5.786, 8.536], [1.775, 3.64, 0.042], [8.609, 0.146, 4.242], [5.979, 8.908, 5.179], [10.153, 8.338, 2.193], [9.153, 3.286, 0.668], [8.689, 0.037, 1.089], [8.267, 4.702, 8.34], [5.214, 5.308, 4.736], [7.378, 1.875, 9.055], [3.788, 5.508, 9.883]], "N": [[6.628, 0.565, 7.874], [6.964, 5.789, 4.401], [1.72, 5.19, 3.704], [8.276, 9.491, 2.697], [3.016, 9.135, 7.875], [5.624, 5.445, 0.058], [1.64, 2.716, 8.853], [10.14, 2.014, 6.47], [6.176, 2.616, 0.098], [5.957, 1.724, 2.909], [4.114, 1.092, 0.16], [1.194, 7.52, 4.612], [0.902, 2.541, 4.018], [8.489, 8.772, 8.36], [0.557, 9.847, 3.088], [4.336, 3.227, 8.396], [4.78, 9.924, 5.969], [3.817, 7.432, 0.182], [7.646, 4.181, 2.027], [5.601, 2.248, 5.686], [1.805, 10.213, 5.533], [9.726, 9.679, 5.528]], "O": [[1.821, 1.579, 1.497], [9.171, 2.202, 9.486], [5.862, 9.573, 1.377], [7.249, 3.257, 7.9], [9.971, 4.393, 8.074], [3.883, 6.346, 8.218], [9.524, 6.435, 9.378], [9.572, 8.87, 0.495], [0.333, 4.13, 1.094], [7.448, 5.723, 7.265], [7.124, 10.34, 5.241], [9.489, 6.559, 2.557], [5.841, 8.313, 3.638], [8.726, 1.755, 1.594], [2.695, 3.759, 6.29], [1.276, 7.325, 1.56], [9.247, 6.898, 5.887], [7.094, 7.923, 6.089], [3.092, 1.3, 7.079], [1.928, 5.343, 9.727], [9.711, 4.454, 5.158], [0.514, 0.044, 7.92], [3.72, 6.382, 5.148], [1.452, 5.943, 6.9], [1.671, 10.082, 10.098], [7.513, 0.166, 10.131], [4.404, 3.945, 3.941], [6.993, 7.267, 1.656], [5.888, 8.421, 9.197], [3.463, 7.241, 2.831], [5.081, 4.933, 6.424], [0.754, 8.045, 8.809], [3.326, 1.798, 3.91], [3.524, 3.784, 0.441], [2.998, 9.555, 1.747], [8.119, 4.442, 10.07], [8.637, 2.012, 4.241]], "Si": [[2.851, 2.76, 7.674], [3.233, 10.177, 6.53], [2.535, 6.662, 4.029], [6.755, 8.754, 2.424], [9.582, 8.036, 9.41], [6.014, 0.731, 6.284], [7.055, 9.59, 8.818], [6.692, 4.252, 0.528], [9.975, 2.86, 4.974], [1.575, 9.447, 8.649], [7.652, 6.339, 5.83], [0.389, 0.468, 6.367], [4.487, 2.661, 9.992], [2.873, 7.942, 1.493], [4.897, 2.315, 4.091], [2.681, 0.446, 0.728], [0.836, 9.147, 4.605]]}}, "structure_relaxed_by_dft": {"cubic_cell_side_angstrom": 10.352, "positions_angstrom": {"Al": [[8.709, 8.503, 6.542], [0.378, 5.915, 5.39], [7.572, 2.516, 2.85], [5.669, 3.459, 7.085], [7.788, 5.872, 2.737], [2.437, 3.485, 4.341], [3.31, 5.507, 6.725], [4.101, 7.987, 8.742], [0.63, 5.578, 2.198], [1.605, 1.112, 3.192], [5.587, 0.952, 1.232], [10.316, 2.644, 8.175], [5.704, 7.231, 0.364], [0.678, 5.789, 8.523], [1.77, 3.622, 0.058], [8.571, 0.154, 4.24], [5.945, 8.87, 5.169], [10.135, 8.313, 2.178], [9.127, 3.279, 0.687], [8.683, 0.043, 1.093], [8.263, 4.703, 8.334], [5.198, 5.298, 4.711], [7.365, 1.875, 9.041], [3.78, 5.499, 9.87]], "N": [[6.607, 0.573, 7.859], [6.949, 5.765, 4.385], [1.72, 5.172, 3.687], [8.262, 9.471, 2.697], [3.006, 9.114, 7.864], [5.605, 5.441, 0.074], [1.645, 2.696, 8.841], [10.101, 2.009, 6.467], [6.162, 2.607, 0.102], [5.94, 1.697, 2.892], [4.107, 1.079, 0.131], [1.193, 7.504, 4.593], [0.889, 2.528, 4.018], [8.466, 8.761, 8.333], [0.577, 9.819, 3.054], [4.331, 3.239, 8.37], [4.759, 9.9, 5.953], [3.811, 7.426, 0.173], [7.628, 4.164, 2.031], [5.594, 2.246, 5.663], [1.801, 10.19, 5.527], [9.701, 9.657, 5.501]], "O": [[1.815, 1.599, 1.469], [9.151, 2.198, 9.477], [5.846, 9.528, 1.35], [7.24, 3.254, 7.885], [9.963, 4.385, 8.059], [3.876, 6.324, 8.198], [9.473, 6.403, 9.363], [9.53, 8.837, 0.49], [0.333, 4.12, 1.104], [7.435, 5.718, 7.263], [7.098, 10.298, 5.236], [9.473, 6.547, 2.549], [5.81, 8.295, 3.619], [8.71, 1.749, 1.606], [2.692, 3.755, 6.267], [1.279, 7.312, 1.543], [9.226, 6.889, 5.863], [7.062, 7.892, 6.076], [3.094, 1.31, 7.054], [1.922, 5.331, 9.72], [9.679, 4.456, 5.146], [0.51, 0.034, 7.908], [3.712, 6.373, 5.132], [1.454, 5.935, 6.887], [1.65, 10.018, 10.097], [7.502, 0.179, 10.113], [4.386, 3.93, 3.92], [6.992, 7.246, 1.651], [5.878, 8.4, 9.172], [3.462, 7.222, 2.817], [5.075, 4.926, 6.398], [0.741, 7.992, 8.782], [3.307, 1.781, 3.883], [3.52, 3.773, 0.448], [3.014, 9.548, 1.75], [8.097, 4.428, 10.055], [8.601, 2.01, 4.248]], "Si": [[2.846, 2.763, 7.656], [3.218, 10.157, 6.522], [2.529, 6.645, 4.009], [6.743, 8.734, 2.419], [9.536, 8.005, 9.385], [5.995, 0.729, 6.268], [7.038, 9.576, 8.798], [6.67, 4.247, 0.538], [9.941, 2.857, 4.974], [1.564, 9.402, 8.636], [7.632, 6.311, 5.815], [0.38, 0.466, 6.354], [4.479, 2.658, 9.959], [2.875, 7.935, 1.481], [4.879, 2.294, 4.069], [2.675, 0.446, 0.717], [0.843, 9.133, 4.58]]}}, "run_times": ["melt and quench on the learned potential PET-MAD-S 1.6 (with VASP's single points, to correct its pressure), 6 runs (98 to 100 atoms): 4,850 to 7,965 s each on 4 vCPUs (AMD EPYC, Intel Xeon).", "r²SCAN+rVV10 relaxation in VASP, 6 runs (98 to 100 atoms): 240 to 401 s each on 16 vCPUs (AMD EPYC, Intel Xeon).", "r²SCAN response to a field in VASP, 4 runs (98 to 100 atoms): 386 to 1,027 s each on 16 vCPUs (AMD EPYC, Intel Xeon).", "r²SCAN+rVV10 force constants in VASP, 4 runs (98 to 100 atoms): 380 to 631 s each on 16 vCPUs (AMD EPYC).", "r²SCAN+rVV10 elastic constants in VASP, 6 runs (98 to 100 atoms): 502 to 1,014 s each on 16 vCPUs (AMD EPYC, Intel Xeon).", "HSE06 levels in VASP, 4 runs (98 to 100 atoms): 81 to 133 s each on 16 vCPUs (AMD EPYC, Intel Xeon).", "r²SCAN optical spectrum in VASP, 4 runs (98 to 100 atoms): 279 to 553 s each on 16 vCPUs (AMD EPYC)."]}